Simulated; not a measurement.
{"material": "amorphous La₀.₇Si₀.₃O₁N₀.₄₃ on GaN", "family": "amorphous insulators on GaN and silicon carbide", "design": {"channel": "GaN", "host": "La", "guest": "Si", "share": 0.3, "nitrogen": 0.3}, "what": "one cell of amorphous La₀.₇Si₀.₃O₁N₀.₄₃", "formula": "La28N18O39Si12", "method": "Quenched from the melt with the learned potential PET-MAD, which also gave the vibrations, and relaxed with its cell in r²SCAN (our DFT code). The gap with vibrations is from one snapshot, so its difference from the gap at rest is noisy. A gap is at Γ. It passes over one filled level for every 20 anions, and up to as many empty ones that are spread over fewer than ten atoms. The optical permittivity is from r²SCAN in VASP.", "check_against_measurements": {"summary": "Barriers for holes were compared with 18 photoemission values from three groups, mostly of simple oxides on GaN. A change of insulator within one group's values was 0.63 eV off, against 1.03 eV for predicting no change, but among the metal oxides alone it was hardly better than predicting no change. Barriers for electrons failed the same check (1.6 eV off, no better than no change), and oxynitrides, the interface's own dipole and the other properties are unchecked.", "properties": {"barrier for holes": {"bar": "missed, with an error in a change of 0.63 eV, where 0.5 was allowed and predicting no change gives 1.03", "least_change_taken_as_resolved": "0.65 eV"}}, "failed": {"barrier for electrons": "an error in a change of 1.63 eV, against a bar of 0.50 and 1.60 for predicting no change"}}, "known_limit": "Against 12 measured cases on GaN and SiC, ten of this method's conduction edges were within about 0.8 eV, as often high as low. MgO's was about 3 eV too low, and that of an oxide of Al and Ti 1.5 eV too high. So a change in the barrier for electrons between insulators was no better than predicting none.", "caveats": ["By our own rule, a cell is partly crystallised if its cations' strongest Bragg peak is over half a perfect crystal's. Glassy ones have 0.15 to 0.4 of it, and some lie between.", "The hybrid's gaps of these glasses can miss those of real films by about 2 eV either way. Silica's is 9.9 eV against a measured 8.9 (Afanas'ev and Stesmans, 2000), and MgO's barriers on GaN are 2.3 eV for holes and 0.1 for electrons, against a measured 1.2 and 2.8 (Supardan and colleagues, 2019)."], "quench_ps": 13.8, "partly_crystallised": false, "density_g_cm3": 5.389, "optical_permittivity_zz": 4.384, "gap_ev": {"r2scan": 2.672, "hse06": 3.462, "dielectric_dependent_pbe0": 4.029, "dielectric_dependent_pbe0_with_vibrations": 3.832}, "cations": {"La": {"anions_around": 6.464, "median_bond_angstrom": 2.528}, "Si": {"anions_around": 4.0, "median_bond_angstrom": 1.665}}, "largest_force_left_ev_angstrom": 0.054, "structure_from_learned_potential": {"lattice_angstrom": [[11.557, 0.0, 0.0], [0.0, 11.557, 0.0], [0.0, 0.0, 11.557]], "sites_fractional": [["O", 0.4026, 0.9554, 0.9311], ["Si", 0.1324, 0.9477, 0.3884], ["N", 0.7831, 0.4926, 0.1693], ["O", 0.7268, 0.9552, 0.1966], ["La", 0.6166, 0.4411, 0.2555], ["Si", 0.4092, 0.2493, 0.1713], ["N", 0.9603, 0.7008, 0.5251], ["La", 0.0627, 0.4353, 0.5372], ["O", 0.9576, 0.0664, 0.8219], ["N", 0.1298, 0.5405, 0.3636], ["La", 0.9913, 0.5171, 0.9076], ["O", 0.3329, 0.7916, 0.1077], ["Si", 0.5487, 0.4098, 0.6137], ["O", 0.2243, 0.0374, 0.3234], ["N", 0.4326, 0.3667, 0.0901], ["La", 0.202, 0.331, 0.0117], ["La", 0.2635, 0.9572, 0.7746], ["La", 0.9364, 0.5819, 0.2704], ["N", 0.2968, 0.5467, 0.9951], ["La", 0.484, 0.6759, 0.5992], ["O", 0.1309, 0.829, 0.3115], ["O", 0.8303, 0.0629, 0.0081], ["Si", 0.0104, 0.7833, 0.9758], ["La", 0.6033, 0.0226, 0.9839], ["N", 0.6838, 0.4022, 0.6735], ["O", 0.0995, 0.7037, 0.8986], ["O", 0.3632, 0.7489, 0.7476], ["O", 0.5015, 0.2772, 0.5986], ["N", 0.8657, 0.4832, 0.4656], ["Si", 0.8568, 0.7904, 0.4698], ["Si", 0.8518, 0.5995, 0.5492], ["N", 0.7231, 0.2666, 0.2751], ["La", 0.8066, 0.2493, 0.8173], ["N", 0.5366, 0.5714, 0.0439], ["N", 0.6141, 0.1968, 0.8708], ["N", 0.0456, 0.4415, 0.091], ["O", 0.592, 0.8824, 0.6147], ["O", 0.1026, 0.4673, 0.7371], ["O", 0.3217, 0.3416, 0.8411], ["Si", 0.7239, 0.8355, 0.2736], ["La", 0.1856, 0.6412, 0.1418], ["La", 0.941, 0.9745, 0.18], ["La", 0.2708, 0.552, 0.7814], ["N", 0.1778, 0.93, 0.5269], ["O", 0.6477, 0.6207, 0.7811], ["N", 0.8553, 0.7985, 0.3227], ["Si", 0.7363, 0.5096, 0.7599], ["O", 0.6575, 0.7357, 0.2035], ["La", 0.7239, 0.6364, 0.0262], ["La", 0.5855, 0.1074, 0.6891], ["N", 0.8159, 0.9124, 0.5432], ["O", 0.8474, 0.5775, 0.6924], ["O", 0.4575, 0.2678, 0.3029], ["O", 0.22, 0.308, 0.4833], ["O", 0.9487, 0.6851, 0.0623], ["O", 0.6273, 0.8208, 0.9278], ["O", 0.0118, 0.0223, 0.3785], ["La", 0.461, 0.7538, 0.2594], ["La", 0.6038, 0.1082, 0.2862], ["O", 0.2926, 0.57, 0.5673], ["N", 0.3711, 0.564, 0.2289], ["O", 0.9921, 0.1659, 0.1807], ["La", 0.7826, 0.2974, 0.4799], ["O", 0.0223, 0.2662, 0.8959], ["O", 0.6363, 0.8672, 0.3859], ["Si", 0.0793, 0.1443, 0.8479], ["O", 0.4366, 0.9552, 0.2694], ["La", 0.2944, 0.2539, 0.6648], ["Si", 0.6748, 0.9307, 0.5092], ["O", 0.746, 0.9962, 0.8108], ["Si", 0.4074, 0.5154, 0.0923], ["O", 0.9788, 0.2486, 0.482], ["O", 0.7443, 0.6931, 0.5203], ["O", 0.4635, 0.4792, 0.7051], ["La", 0.3316, 0.4553, 0.3969], ["N", 0.901, 0.8481, 0.8996], ["La", 0.1704, 0.7118, 0.484], ["N", 0.7886, 0.4553, 0.8865], ["La", 0.8687, 0.3122, 0.1139], ["O", 0.4745, 0.1352, 0.1154], ["O", 0.3861, 0.0625, 0.6626], ["O", 0.6294, 0.0639, 0.4865], ["O", 0.1701, 0.0896, 0.9419], ["La", 0.3756, 0.9756, 0.4635], ["La", 0.1141, 0.2135, 0.3241], ["La", 0.4431, 0.7457, 0.9377], ["La", 0.7496, 0.7983, 0.7489], ["O", 0.2701, 0.218, 0.1723], ["La", 0.5204, 0.3783, 0.8973], ["O", 0.081, 0.8735, 0.0596], ["O", 0.539, 0.4805, 0.4892], ["O", 0.8024, 0.1709, 0.639], ["Si", 0.8625, 0.9879, 0.8935], ["La", 0.9785, 0.0673, 0.5879], ["O", 0.3891, 0.775, 0.4532], ["La", 0.2906, 0.9902, 0.113], ["N", 0.1414, 0.1305, 0.7171]]}, "structure_after_r2scan": {"lattice_angstrom": [[11.908, 0.319, 0.128], [0.319, 11.365, -0.349], [0.128, -0.349, 11.639]], "sites_fractional": [["O", 0.4189, 0.965, 0.9352], ["Si", 0.124, 0.9387, 0.3747], ["N", 0.8007, 0.4704, 0.1553], ["O", 0.7232, 0.9443, 0.1963], ["La", 0.6579, 0.4543, 0.2877], ["Si", 0.4212, 0.2647, 0.176], ["N", 0.9508, 0.6733, 0.5084], ["La", 0.0517, 0.4383, 0.5413], ["O", 0.9595, 0.0748, 0.8384], ["N", 0.1236, 0.5105, 0.3732], ["La", 0.9879, 0.4931, 0.9098], ["O", 0.3489, 0.8096, 0.1061], ["Si", 0.531, 0.4116, 0.6169], ["O", 0.2132, 0.0231, 0.3114], ["N", 0.4219, 0.3728, 0.0859], ["La", 0.2169, 0.3377, 0.0223], ["La", 0.2793, 0.9682, 0.7955], ["La", 0.9538, 0.5634, 0.2533], ["N", 0.3242, 0.5662, 0.9863], ["La", 0.4707, 0.679, 0.6021], ["O", 0.1191, 0.8146, 0.2966], ["O", 0.8322, 0.0499, 0.0175], ["Si", 0.9982, 0.7699, 0.9572], ["La", 0.614, 0.0226, 0.9812], ["N", 0.6629, 0.3864, 0.67], ["O", 0.0953, 0.6778, 0.8929], ["O", 0.3569, 0.7604, 0.7602], ["O", 0.4723, 0.2851, 0.6002], ["N", 0.8316, 0.4722, 0.4224], ["Si", 0.8577, 0.7816, 0.4642], ["Si", 0.8342, 0.5852, 0.5198], ["N", 0.729, 0.253, 0.2805], ["La", 0.795, 0.2483, 0.822], ["N", 0.5384, 0.5789, 0.0632], ["N", 0.6096, 0.2024, 0.876], ["N", 0.0836, 0.4823, 0.0855], ["O", 0.6078, 0.91, 0.6223], ["O", 0.116, 0.4461, 0.7337], ["O", 0.3231, 0.3405, 0.8469], ["Si", 0.7255, 0.8323, 0.2798], ["La", 0.189, 0.6662, 0.1162], ["La", 0.9367, 0.958, 0.1867], ["La", 0.2589, 0.567, 0.787], ["N", 0.1651, 0.9224, 0.5112], ["O", 0.6406, 0.627, 0.745], ["N", 0.8574, 0.7941, 0.3185], ["Si", 0.7243, 0.5052, 0.7386], ["O", 0.6607, 0.7221, 0.2256], ["La", 0.7246, 0.6215, 0.0318], ["La", 0.5666, 0.1241, 0.6911], ["N", 0.8275, 0.9085, 0.5471], ["O", 0.834, 0.5451, 0.6557], ["O", 0.4738, 0.2948, 0.3018], ["O", 0.2202, 0.3016, 0.4844], ["O", 0.9215, 0.6829, 0.0324], ["O", 0.6393, 0.8165, 0.9262], ["O", 0.0062, 0.0196, 0.3746], ["La", 0.4632, 0.7523, 0.2585], ["La", 0.5983, 0.1057, 0.3015], ["O", 0.2842, 0.5822, 0.569], ["N", 0.3572, 0.5786, 0.2348], ["O", 0.9941, 0.16, 0.1852], ["La", 0.7903, 0.2783, 0.4869], ["O", 0.0201, 0.2762, 0.913], ["O", 0.6471, 0.8885, 0.3941], ["Si", 0.0774, 0.1479, 0.8617], ["O", 0.4404, 0.9692, 0.2846], ["La", 0.2699, 0.2631, 0.6732], ["Si", 0.6918, 0.9474, 0.5183], ["O", 0.7556, 0.0022, 0.815], ["Si", 0.4107, 0.5267, 0.1014], ["O", 0.9854, 0.2483, 0.4897], ["O", 0.7408, 0.6975, 0.5089], ["O", 0.453, 0.4945, 0.714], ["La", 0.3261, 0.4463, 0.3933], ["N", 0.9147, 0.8447, 0.8682], ["La", 0.1603, 0.7008, 0.4699], ["N", 0.7798, 0.4682, 0.8656], ["La", 0.8493, 0.2665, 0.1196], ["O", 0.4858, 0.1391, 0.1251], ["O", 0.381, 0.0644, 0.665], ["O", 0.6607, 0.0888, 0.5005], ["O", 0.1706, 0.0982, 0.9529], ["La", 0.3527, 0.9784, 0.4691], ["La", 0.1106, 0.2133, 0.3285], ["La", 0.4581, 0.7451, 0.9369], ["La", 0.752, 0.7985, 0.7402], ["O", 0.2863, 0.233, 0.1941], ["La", 0.5086, 0.3907, 0.8959], ["O", 0.0621, 0.853, 0.0527], ["O", 0.5267, 0.4855, 0.4989], ["O", 0.8288, 0.1744, 0.6489], ["Si", 0.8697, 0.9857, 0.8911], ["La", 0.9912, 0.0577, 0.5962], ["O", 0.3916, 0.7802, 0.4537], ["La", 0.3185, 0.0103, 0.124], ["N", 0.1388, 0.1264, 0.7296]]}, "run_times": ["r²SCAN and HSE06 on the channel's crystal in our DFT code (4 atoms): 11 s on 16 vCPUs (Intel Xeon).", "melt, quench and vibrations of the glass with PET-MAD, 6 runs (97 atoms): 1,858 to 2,041 s each on 4 vCPUs (AMD EPYC).", "r²SCAN relaxation of the glass in our DFT code, 6 runs (97 atoms): 302 to 927 s each on 16 vCPUs (Intel Xeon).", "levels of the glass in our DFT code, once with HSE06 and twice with dielectric-dependent PBE0, 6 runs (97 atoms): 361 to 512 s each on 16 vCPUs (Intel Xeon).", "melt and quench of the insulator on the channel with PET-MAD, 10 runs (283 atoms): 1,113 to 5,206 s each on 16 vCPUs (AMD EPYC).", "r²SCAN relaxation of the stack in our DFT code, 10 runs (373 atoms): 660 to 1,631 s each on 16 vCPUs (Intel Xeon)."]}